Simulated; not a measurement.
{"formula": "Ba3Ga2Al3", "space_group": "P6_3/mmc", "property": "surface energy and work function", "of": {"face": "(1 0 -1 1)", "terminations": ["half a plane of Al, with Ba at 0.14 Å beneath it as cut", "half a plane of Al, with Ba at 0.67 Å beneath it as cut"]}, "method": {"name": "r²SCAN on a slab", "program": "dft", "known_error": "In our r²SCAN tests, work functions were 0.2 eV too low on average and up to 0.7 (37 faces of 16 crystals), and five elements' mean surface energies within 21% of measurement; compounds' are untested."}, "notes": ["The surface stress is rough: in our test on one face of a metal, it went from 0.8 to 1.9 N/m with the mesh and the thickness.", "The cut leaves half of one plane on each side, and a face that ends in a whole plane can have very different values.", "The slab's two sides differ, so its energy and stress are their means, and any pair of numbers is in the order of the terminations.", "The slab is bare and stoichiometric. A learned potential (PET-OMat) chose its cut and starting positions, from which r²SCAN relaxed it, with its middle held. A reconstruction may have been missed, and no other thickness was tried."], "caution": "Some of these results are doubtful; see the notes after them.", "values": {"mean_surface_energy_J_per_m2": 0.65, "work_function_eV": [2.06, 2.88], "mean_tensile_surface_stress_averaged_over_directions_N_per_m": 0.5, "outer_atoms_move_out_from_slab_middle_A": [{"Al": -0.69}, {"Al": -0.23}]}, "structure": {"cell": {"a": 5.917, "c": 14.858}, "sites": [["Ba", "2a", 0, 0, 0], ["Ba", "4f", "1/3", "2/3", 0.1228], ["Ga", "4f", "1/3", "2/3", 0.6133], ["Al", "6h", 0.839, 0.678, 0.25]], "relaxed_in": "r²SCAN", "starting_structure": "a calculated one from the Materials Project", "slab": {"atoms": 96, "thickness_A": 14.5, "surface_cell": {"a": 11.83, "b": 15.99, "gamma": 79.3}}}, "ground_state": {"method": "r²SCAN", "program": "dft", "energy_above_hull_meV_per_atom": 0, "magnetic_order": "none"}, "notes_on_the_results": {"notes": ["Relaxing moves Ba atoms by up to 1.1 Å, so the values are of a face that has rearranged, and may no longer end as it was cut.", "The cut breaks 15.1 Ba–Al (3.51 to 4.06 Å), 11.8 Ba–Ga (3.42 to 3.81 Å), 7.5 Ba–Ba (3.78 to 3.87 Å), 4.3 Al–Al (2.86 to 3.06 Å) and 1.1 Ga–Al (2.69 Å) bonds per nm², for the two new faces together.", "Another cut of this face gives 0.64 J/m², as the mean of its two sides.", "Another cut of this face gives 0.73 J/m²."]}, "run_times": {"this_property": ["The learned potential PET-OMat, first guess at the structure, which DFT may not use (16 atoms): 10 s on 4 vCPUs (AMD EPYC).", "The learned potential PET-OMat, screening and relaxations of candidate slabs, 3 runs (at most 112 atoms): from 55 s to 4.4 min (both of those: 1 face) on 16 vCPUs, summing to 8.7 min.", "r²SCAN relaxation in a fixed cell, 6 runs (cell with vacuum): from 45 s (32 atoms, 21 k-points, 5 steps) to 7.1 min (96 atoms, 12 k-points, 6 steps) on 16 vCPUs (AMD EPYC), summing to 16 min.", "r²SCAN single point, 10 runs: from 35 s (32 atoms, 60 k-points, cell with vacuum) to 5.5 min (96 atoms, 20 k-points, cell with vacuum) on 16 vCPUs (AMD EPYC), summing to 17 min.", "Together these used 11 vCPU-hours.", "These runs were for 6 cuts of its faces together."]}}